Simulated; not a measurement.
{"material": "amorphous Sb₂₈Ge₁₀Se₅₂S₁₀", "nominal_atomic_percent": {"Ge": 10.0, "S": 10.0, "Sb": 28.0, "Se": 52.0}, "how_its_cells_were_made": "A learned potential (a NEP) cooled 6 melts of about 100 atoms (starting temperature 1200 K) at 0.7 K/ps, under 0.3 GPa, and another, PET-MAD, annealed them. VASP, in r²SCAN+rVV10 without spin, then relaxed each glass's atoms and volume at 0 K. The melts were cooled under a load, which was chosen to bring six trial glasses near their measured densities. So fast a quench leaves more disorder than a real glass has, and the composition may really crystallise or unmix.", "cell": "Number 3 of 6. One cell's values scatter about the glass's.", "atoms_in_the_cell": {"Ge": 10, "S": 10, "Sb": 28, "Se": 52}, "structure": {"method": "A learned potential's quench, last relaxed in r²SCAN+rVV10 by our DFT code.", "cubic_cell_side_angstrom": 14.575, "positions_angstrom": {"Ge": [[8.06, 10.92, 13.94], [12.33, 5.38, 1.02], [12.16, 2.57, 14.5], [11.35, 11.37, 8.04], [5.8, 7.15, 4.61], [1.75, 0.45, 4.09], [5.25, 7.97, 8.16], [10.09, 13.65, 5.36], [1.18, 8.78, 12.24], [2.69, 6.35, 6.1]], "S": [[6.25, 0.46, 0.17], [10.11, 10.47, 13.24], [13.84, 9.67, 11.44], [5.69, 0.11, 9.0], [3.05, 13.59, 13.74], [1.52, 12.92, 4.94], [6.86, 9.18, 0.23], [7.94, 6.87, 12.05], [7.56, 6.63, 3.35], [11.26, 11.94, 10.21]], "Sb": [[1.47, 0.47, 0.33], [3.86, 13.14, 9.54], [13.94, 6.29, 6.06], [12.87, 8.55, 0.29], [9.05, 7.81, 7.76], [7.67, 9.97, 2.54], [9.65, 5.87, 4.59], [5.57, 7.17, 11.4], [7.75, 6.55, 14.49], [3.18, 1.79, 11.66], [13.35, 8.17, 9.53], [0.38, 12.28, 2.8], [9.5, 10.28, 10.76], [3.32, 10.35, 4.28], [5.47, 3.47, 14.37], [8.4, 1.53, 0.8], [9.08, 2.26, 4.57], [6.51, 14.37, 12.4], [13.92, 2.18, 5.78], [10.44, 2.96, 7.83], [1.47, 12.48, 12.21], [5.88, 12.83, 6.21], [4.13, 1.63, 7.65], [9.14, 0.3, 9.75], [11.14, 11.45, 2.55], [12.63, 13.84, 12.8], [13.11, 3.26, 10.68], [1.66, 5.29, 12.02]], "Se": [[6.64, 8.66, 6.28], [1.2, 5.06, 7.45], [1.26, 7.0, 4.35], [8.13, 12.25, 1.31], [2.18, 7.42, 10.57], [13.18, 9.98, 7.61], [14.03, 0.92, 3.51], [8.4, 2.77, 9.41], [11.86, 4.81, 8.91], [3.25, 0.5, 2.3], [11.12, 3.02, 12.44], [10.72, 0.49, 3.58], [13.29, 10.47, 3.69], [9.5, 11.48, 4.61], [13.73, 5.63, 11.66], [10.8, 7.99, 10.18], [2.87, 10.33, 12.7], [9.05, 0.16, 12.4], [8.06, 3.68, 13.87], [10.62, 7.98, 5.74], [5.64, 5.84, 9.09], [4.39, 8.22, 3.07], [0.71, 7.63, 14.28], [4.74, 5.24, 5.57], [1.95, 2.37, 5.53], [4.73, 0.46, 5.44], [14.09, 3.92, 0.34], [1.95, 3.49, 10.15], [8.39, 0.4, 6.36], [14.57, 0.74, 12.11], [11.32, 6.68, 13.9], [10.86, 3.61, 1.69], [2.2, 10.64, 1.98], [13.04, 7.08, 2.48], [2.13, 0.2, 8.51], [14.16, 12.01, 13.96], [11.59, 0.96, 9.34], [5.88, 9.38, 9.91], [10.16, 9.1, 2.16], [12.96, 4.32, 4.67], [7.07, 2.19, 2.94], [12.02, 13.19, 6.63], [6.51, 11.72, 12.36], [5.34, 11.93, 3.82], [4.02, 11.55, 7.51], [2.47, 2.73, 13.97], [8.5, 5.08, 6.72], [9.1, 10.62, 7.8], [3.1, 8.37, 7.26], [5.21, 6.1, 0.08], [5.4, 3.18, 11.79], [12.19, 0.31, 0.57]]}}, "density": {"method": "The volume that VASP's r²SCAN+rVV10 gave after the learned potential's quench.", "known_error": "It was about 4% under the measured density in 32 chalcogenide glasses and films.", "g_per_cm3": 4.59}, "thermal_conductivity": {"method": "Calculated by the harmonic theory of Allen and Feldman, in r²SCAN+rVV10 without spin, by our plane-wave PAW DFT code. That relaxed the cell's atoms again at its volume, to 0.003 eV/Å, and found its force constants by perturbation theory, at 300 eV and Γ. They were interpolated to 4×4×4 wavevectors, with the long-ranged forces of the Born charges. A mode's diffusivity sums its couplings to the others by the heat flux, and we gave that sum's delta function a Gaussian's standard deviation of 0.37 meV, which is four spacings of the lower half of the modes. The modes have Bose–Einstein statistics, and the structure is frozen at every temperature. Anharmonicity, the long free paths of sound waves, any electrons' heat and a film's interfaces are left out.", "known_error": "It usually reads low, and it failed its check on changes. For about 35 chalcogenide glasses and films at room temperature, it gave a median of about 0.75 of the measured value, and 0.6 to 1.15 for eight in ten. Most bulk selenides read about 0.7, as did Ge₂Sb₂Te₅, the best-measured film, while one laboratory's films and two Te-rich glasses mostly read high. It followed the changes among bulk Ge–Ga–Se glasses, but among like tellurides it did worse than assuming none. Other temperatures are unchecked, and many such glasses soften or crystallise below 600 K.", "at_300_k_w_per_m_k": 0.138, "along_x_y_and_z_at_300_k_w_per_m_k": [0.122, 0.151, 0.142], "by_temperature_w_per_m_k": {"100 K": 0.122, "150 K": 0.131, "200 K": 0.135, "250 K": 0.137, "300 K": 0.138, "400 K": 0.14, "500 K": 0.14, "600 K": 0.141}}, "dielectric_response": {"method": "Perturbation theory in r²SCAN+rVV10 by our DFT code, on one shifted k-point, with the ions' part from the harmonic modes at Γ. One soft mode can dominate that part in a cell.", "known_error": "These weren't checked against measurements, and defect levels in a quenched cell's gap can inflate them. In 99 chalcogenide cells the electronic constant was a median 6% above that of a method in VASP, and the static one 9%.", "electronic_dielectric_constant": 7.81, "static_dielectric_constant": 16.3, "mean_born_charges_e": {"Ge": 2.58, "S": -1.98, "Sb": 2.82, "Se": -1.63}}, "run_times": ["r²SCAN+rVV10 relaxation, perturbation theory with a field and Allen–Feldman sums in our DFT code (100 atoms): 1,015 s on 16 vCPUs (AMD EPYC)."]}